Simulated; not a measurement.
{"step": "CpH* → (Cp)* + H*", "abbreviations": {"CpH": "cyclopentadiene, C5H6", "Cp": "cyclopentadienyl, C5H5"}, "face": "RuAl(100)", "about": "Part of a network of reactions for the thermal atomic layer deposition of RuAl on itself. The slab was cut from the crystal at rev-vdW-DF2's lattice (a = 2.993 Å), and is 8.8 Å thick, with its lowest 57% of atoms held and Al outermost. In rev-vdW-DF2 it had the lowest surface energy of 8 endings of 5 low-index faces that aren't polar, each in its smallest cell, at chemical potentials midway between those of the film's equilibria with its two neighbouring solids. In rev-vdW-DF2's tests of this slab with Cl, CO and an adatom, a finer k-mesh than the energies' moved an energy of adsorption by up to 0.02 eV (0.9%), a wider cell (where the site was the same) by 0.02 eV (0.9%), and more held layers by 0.02 eV (1.2%), where the percentages are of those energies' mean size.", "method": "Plane-wave PAW DFT in our DFT code. rev-vdW-DF2 made the structures and vibrations, from starts that learned potentials proposed, and r²SCAN+rVV10, optB88-vdW and RPBE are single points on those structures. optB88-vdW is close kin to rev-vdW-DF2, so their agreement shows little, and RPBE has no dispersion, so it binds large fragments too weakly. A star marks what is adsorbed. Each fragment is alone in its cell on a clean face, where a film that grows is crowded and rough. Energies are electronic, with no zero-point energy unless they say so. The slab is Al48Ru36, with its lowest 48 atoms held, in a cell of 1.07 nm² by 25 Å, with a dipole correction. Its k-mesh is 2×2 shifted for structures and 3×3 for energies, which are extrapolated from a Gaussian smearing of 0.2 eV. Each energy had a search for lower electronic states. rev-vdW-DF2's also tested for a magnet, and the other methods have spin only where it found one. Wavenumbers are with the slab held still, so by the reduced mass the stretch of a bond to one of its atoms is too low, by up to about half where that atom is much the lighter. Reactants and products are each at their lowest found, and apart, from runs that aren't among those timed here. Free molecules and solids were relaxed in rev-vdW-DF2 too, in cells and meshes of their own, and each method has one cutoff for them and the slab. Atoms count as bonded within 1.22 times the sum of their covalent radii plus 0.1 Å, and hollows of different stacking aren't told apart.", "search": "The learned potential PET-MAD began 18 scans and 40 guesses with the bonds half made, and refined the lowest, which it also tried at 24 other places. Another learned potential climbed from 32 copies of the lowest tops. DFT tried 2 of the lowest paths, and a lower one may exist. Moves between sites and conformers are taken to be faster than the step. One calculator jumped between all these structures, which is the likely cause of any warning on its trajectory's energy.", "known_errors": ["Against 15 barriers of small molecules on Ru, Rh, Ir and NiAl, derived from measurements (three are those of functionals that match molecular beams, one of them RPBE), the mean absolute error was 0.41 eV (46% of the mean size) in rev-vdW-DF2, 0.50 (55%) in r²SCAN+rVV10, 0.35 (39%) in optB88-vdW and 0.16 (18%) in RPBE. On average rev-vdW-DF2 put the 7 from the gas 0.56 eV (77%) too low, the 5 splittings on the surface 0.29 eV (31%) too low and the 3 recombinations 0.28 eV (22%) too high. In rev-vdW-DF2, 29 differences between them of over 0.2 eV (0.87 on average) were 58% off, and 86% had the right sign. So rev-vdW-DF2 missed our pass mark (0.2 eV and 25%, with differences under 50% off and 85% right in sign). RPBE met it. Trends between faces are barely tested. No measured case had a halogen, a precursor or a large ligand, or was on Mo or a silicide.", "A random 162 steps were searched again on PET-MAD alone, about three times as hard and from another seed. In rev-vdW-DF2 its top was over 0.1 eV lower (about 14% of a typical barrier) in 24, and that much higher in 11. Only 10 of the lower ones were converged saddles that lead to the products, and those were at most 0.5 eV lower.", "As a test of the program alone, VASP made r²SCAN+rVV10 single points on the same structures for 1099 steps of smaller fragments without spin. Its barriers differed from our DFT code's by a mean 0.004 eV (0.6% of their mean size), and by at most 0.03."], "outcome": "The top is a saddle that was converged on DFT's forces, with a negative curvature along its mode. DFT relaxations from its two sides gave the structures before and after it. Those could stop at 0.05 eV/Å, so either may be a shelf and no true minimum.", "top_above_the_reactants_eV": {"rev-vdW-DF2": 0.82, "r²SCAN+rVV10": 0.9, "optB88-vdW": 0.78, "RPBE": 0.78, "range": "0.12 eV, 15% of their mean size (0.12 eV without RPBE)"}, "top_above_the_free_molecule_eV": {"rev-vdW-DF2": -0.7, "r²SCAN+rVV10": -0.53, "optB88-vdW": -0.79, "RPBE": 0.17, "range": "0.96 eV, 175% of their mean size (0.26 eV without RPBE)", "signs": "differ, but only by RPBE's"}, "reaction_energy_eV": {"rev-vdW-DF2": 0.05, "r²SCAN+rVV10": 0.12, "optB88-vdW": 0.01, "RPBE": -0.07, "range": "0.19 eV, of values near zero (0.11 eV without RPBE)", "signs": "differ, but only by RPBE's"}, "rates": {"about": "By transition-state theory, at kT/h over the highest in free energy of the top and the two sides, with no tunnelling, diffusion or count of equivalent paths. Where two fragments meet, a constant is per site, and is to be multiplied by both coverages. The adsorbate's atoms vibrate harmonically on a rigid slab, with imaginary modes and those under 50 cm⁻¹ raised to that, which understates the entropy of what is loosely bound.", "°C": [200, 300, 400], "forward": {"rev-vdW-DF2_zero_point_change_to_the_top_eV": -0.14, "rev-vdW-DF2_prefactor_over_the_top_at_300_°C_per_s": "2.1e+13", "log10_rate_constant_per_s": {"rev-vdW-DF2": [6.0, 7.4, 8.3], "r²SCAN+rVV10": [5.1, 6.6, 7.7], "optB88-vdW": [6.4, 7.7, 8.6], "RPBE": [6.4, 7.7, 8.6], "range": [1.3, 1.1, 0.9], "range_without_RPBE": [1.3, 1.1, 0.9]}}, "backward": {"rev-vdW-DF2_zero_point_change_to_the_top_eV": -0.03, "rev-vdW-DF2_prefactor_over_the_top_at_300_°C_per_s": "5.6e+11", "log10_rate_constant_per_s": {"rev-vdW-DF2": [3.9, 5.2, 6.2], "r²SCAN+rVV10": [3.7, 5.1, 6.1], "optB88-vdW": [3.8, 5.2, 6.2], "RPBE": [3.0, 4.5, 5.6], "range": [0.9, 0.7, 0.6], "range_without_RPBE": [0.2, 0.1, 0.1]}}, "from_the_gas": {"about": "Of an ideal gas that is trapped at every collision, and then either leaves or takes this step, on 15 sites a nm².", "collisions_per_site_and_s_at_10_Pa": [9900.0, 9000.0, 8300.0], "log10_chance_per_collision": {"rev-vdW-DF2": [0.0, 0.0, 0.0], "r²SCAN+rVV10": [0.0, -0.1, -0.2], "optB88-vdW": [0.0, 0.0, 0.0], "RPBE": [-5.5, -5.3, -5.1], "range": [5.5, 5.3, 5.1], "range_without_RPBE": [0.0, 0.1, 0.2]}}}, "in_rev-vdW-DF2": {"apart": {"CpH*": "C to 1 Al (×4)", "(Cp)*": "C to 1 Al", "H*": "H to 1 Al"}, "along_the_path": {"before": {"eV_against_the_top_on_the_structures_mesh": -0.82, "parting_C7–H9_Å": 1.13, "bonded": "C to 1 Al (×4)"}, "top": {"eV_against_the_top_on_the_structures_mesh": 0.0, "parting_C7–H9_Å": 1.69, "bonded": "C to 1 Al (×2); H to 1 Al"}, "after": {"eV_against_the_top_on_the_structures_mesh": -0.47, "parting_C7–H9_Å": 2.76, "bonded": "C to 1 Al; H to 1 Al"}}, "at_the_top": {"bonds_to_the_slab_Å": {"C3–Al(s)": [2.11], "C5–Al(s)": [2.19], "H9–Al(s)": [1.67]}, "own_bonds_Å": {"C1–C3": 1.45, "C3–C5": 1.52, "C5–C7": 1.45, "C1–C10": 1.38, "C7–C10": 1.44}, "bader_charge_e": -1.53, "bader_charges_e": {"C1": -0.07, "C3": -0.5, "C5": -0.46, "C7": -0.01, "C10": -0.06}, "work_function_eV": {"clean": 3.36, "with_it": 3.53}, "largest_move_of_a_slab_atom_Å": 0.22, "wavenumbers_cm-1": "650i 84 100 154 177 301 327 541 595 680 729 738 770 805 823 875 908 909 980 1027 1043 1083 1202 1218 1309 1364 1450 1571 2974 2987 3076 3084 3112", "structure_Å": "C1 0.00 0.00 2.81; H2 -0.99 0.45 2.94; C3 1.13 0.68 2.20; H4 1.36 1.69 2.56; C5 2.26 -0.34 2.26; H6 3.23 0.00 2.66; C7 1.70 -1.53 2.86; H8 2.31 -2.26 3.40; H9 1.53 -2.82 1.78; C10 0.32 -1.30 3.16; H11 -0.37 -2.03 3.58; Al(s) 0.60 1.02 0.19; Al(s) 2.96 -0.60 0.20; Al(s) 1.39 -3.10 0.14"}}, "notes": ["No barrier was sought between the gas and its adsorbed state."], "run_times": ["a search for a fragment's poses with the learned potential PET-MAD (95 atoms): 532 s on 16 vCPUs (AMD EPYC).", "a search for a step's saddles with the learned potential PET-MAD (95 atoms): 902 s on 16 vCPUs (AMD EPYC).", "rev-vdW-DF2 search for a saddle and its ends in our DFT code, with the learned potential PET-MAD choosing the steps (95 atoms): 860 s on 16 vCPUs (AMD EPYC).", "rev-vdW-DF2 relaxation of a slab in our DFT code (84 atoms): 28 s on 16 vCPUs (AMD EPYC).", "rev-vdW-DF2 single point on a slab in our DFT code, with a search for lower electronic states, 3 runs (84 to 95 atoms): 19 to 265 s each on 16 vCPUs (AMD EPYC).", "r²SCAN+rVV10 single point on a slab in our DFT code, with a search for lower electronic states, 2 runs (84 to 95 atoms): 89 to 129 s each on 16 vCPUs (AMD EPYC).", "optB88-vdW single point on a slab in our DFT code, with a search for lower electronic states, 2 runs (84 to 95 atoms): 42 to 46 s each on 16 vCPUs (AMD EPYC).", "RPBE single point on a slab in our DFT code, with a search for lower electronic states, 2 runs (84 to 95 atoms): 21 to 49 s each on 16 vCPUs (AMD EPYC).", "searches for saddles and their ends with a learned potential, and not DFT (95 atoms): 20 s on one shared H100.", "rev-vdW-DF2 force constants of an adsorbate by finite differences in our DFT code, 2 runs (95 atoms): 374 to 633 s each on 16 vCPUs (AMD EPYC)."]}